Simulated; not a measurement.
{"formula": "CoRh6Pt5", "space_group": "Immm", "property": "Bader charges", "method": {"name": "r²SCAN, with Bader's analysis of the density", "program": "our DFT code", "known_error": "In our tests on over 100 crystals, our DFT code's and VASP's mean charges of an element differed by 0.01 e in the median, and by about 0.3 e at most, in perchlorates, where our DFT code's match a calculation with all the electrons."}, "notes": ["Sites are numbered by element in the order of the structure's list, and are given only where an element's atoms differ by 0.05 e or more.", "A Bader charge is not an oxidation state: in a salt it's usually smaller, and in an alloy it also counts how the atoms share the space.", "Our own script averages the atoms' charges, and gives any maximum of the density on a bond between two like atoms of a non-metal or metalloid to those atoms.", "Electrons between the atoms, as in an electride, count as an atom's unless the density has a maximum there.", "The values leave out spin–orbit coupling.", "The remaining notes are on the crystal's structure and ground state.", "r²SCAN puts the magnetic metals Cr, Fe and Co too low in energy beside many of their compounds, so one that has been made can seem unstable, most of all where that element is among its competing phases.", "r²SCAN can give a metal moments that are too large, or that the real one lacks, and can choose the wrong order."], "structure": {"cell": {"a": 3.851, "b": 7.692, "c": 11.542}, "sites": [["Co", "2a", 0, 0, 0], ["Rh", "4h", 0, 0.2603, 0.5], ["Rh", "8l", 0, 0.2449, 0.1651], ["Pt", "2d", 0.5, 0, 0.5], ["Pt", "4i", 0, 0, 0.3373], ["Pt", "4j", 0.5, 0, 0.1642]], "relaxed_in": "r²SCAN", "starting_structure": "a calculated one from the Alexandria database"}, "values": {"mean_charges_e": {"Co": 0.62, "Rh": 0.11, "Pt": -0.26}, "charges_of_unlike_sites_e": {"Pt1": -0.16, "Pt2": -0.22, "Pt3": -0.34}, "mean_basin_volumes_Å3": {"Co": 10.0, "Rh": 13.7, "Pt": 15.8}}, "ground_state": {"method": "r²SCAN", "program": "our DFT code", "energy_above_hull_meV_per_atom": 21, "magnetic_order": "ferromagnetic"}, "run_times": {"this_property": ["Our DFT code, r²SCAN single point with Bader charges (12 atoms, 640 k-points, spin-polarised): 92 s on 16 vCPUs (Intel Xeon)."]}}